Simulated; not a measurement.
{"film": "amorphous In–Ga–Zn oxide (In:Ga:Zn = 1:4:1)", "defect": "one added H", "method": "Plane-wave PAW DFT in VASP 6.6.1, with the potentials In_d, Ga_d_GW, Zn, O and H, at 450 eV, in a periodic amorphous cell of about 72 metal atoms, made self-consistent at the one k-point (¼, ¼, ¼). Each run begins with a rough one in PBEsol, which in a charged cell gives a BRMIX warning, as it starts from neutral atoms. Every run is a single point at a structure that r²SCAN relaxed in our DFT code, in a cell that a learned potential had quenched. A defect's structure is a minimum from a search about one site. It needn't be the lowest there, nor its charge the stable one. The cell has one defect for about 100 O, and a uniform background cancels any charge. Its O are matched to the perfect film's by the least movement, which also names any vacant site, and a distance from the defect is from the nearest of that site and its H. r²SCAN and LAK are meta-GGAs, and HSE06 is a screened hybrid. A quadrupole coupling, as NMR sees it, is C_Q = eQV_zz/h, where V_zz is the largest principal value in size of the electric field gradient at the nucleus, with the atoms at rest and no spin. η is that tensor's asymmetry, from 0 to 1, and near 1 the sign of C_Q means little. Q is 2.85783 for ²H, −25.58 for ¹⁷O, 772 for ¹¹⁵In, 107 for ⁷¹Ga and 122 for ⁶⁷Zn, in mb (Pyykkö, Mol. Phys. 116, 1328, 2018), the last good to 8%. The cores are frozen, so their polarisation is left out. The atoms described are any H, any hydroxyl's O, the nearest metal to any H on metal and, where electrons are trapped, the nearby metal or pair of metals whose spheres gain most s electrons in r²SCAN. Beside an H, those must also match the metals that hold the electrons in our DFT code. If that leaves no O or no metal, the most changed one is added, which is that within 4 Å whose 1s level the defect moves most, up or down. In, Ga and Zn count as bonded to O within 2.65, 2.35 and 2.5 Å, and to H within 2.45, 2.2 and 2.25, and H to O within 1.3.", "film's_making": "The film is modelled by 8 cubic, periodic and stoichiometric cells of 174 atoms, with no surface and no hydrogen of their own. A learned potential cooled each from a melt, at 10 K/ps from 1,900 to 700 K, at no pressure. r²SCAN relaxed the cells to zero pressure, though a cube keeps a shear stress of about 1 GPa, and aged them: it put a vacancy (neutral, and +2) or a proton at each O, or a hydride beside each metal atom, relaxed, undid that and relaxed again, and kept any form that was over 0.04 eV lower with no O–O or metal–metal bond. A wider search can still find lower ones. A sputtered or ALD film isn't made so, and its structure may differ.", "known_errors": "Against PySCF's r²SCAN with all electrons in 11 small molecules, the gradients at In, Ga and Zn were on average 10 to 12% too small with the usual potentials, and 2 to 4% with semicore ones, which free the next s and p shells. With either they were about 4% too small at O, and 3% too large at H. In four cells of amorphous InGaZnO₄, semicore potentials raised In's by 10%, Ga's by 9% and Zn's by 4%. No value here is corrected for that. In five defects' cells with the usual potentials, a cutoff of 600 eV or four k-points moved an element's in r²SCAN by under 1% on average. No larger cell was tried, and no second code has repeated a film.", "lab_check": "Against seven measured couplings of Zn, Ga and O in crystalline oxides and hydroxides, r²SCAN's median miss was 20%, which misses our bar of 15%, LAK's 20% and HSE06's 18%. r²SCAN's were 20 to 26% too small at three Ga, 43% at the one Zn, and up to 17% too large at three O. With semicore potentials, which we tried afterwards, its median miss was 18%. We found none at In or H, or in a film.", "series": "Quadrupole couplings: added H atoms in amorphous In–Ga–Zn oxide (In:Ga:Zn = 1:4:1)", "cell": {"name": "cell 4, site 108", "atoms_with_no_defect": "In12 Ga48 Zn12 O102", "side_Å": 12.87, "film's_density_g/cm³": 5.53}, "charge": "+1", "hydrogen_is": "a hydroxyl", "atoms_within_4_Å_of_the_defect_or_described_below,_by_their_numbers_in_this_cell,_xyz_in_Å": "H 174: 0.00 0.00 0.00; O 109: 0.39 -0.18 0.88; O 102: 0.25 0.85 -1.66; O 110: -2.04 -1.02 0.14; Ga 34: 2.23 -0.59 0.59; Ga 49: -0.87 -1.26 1.87; Ga 18: 1.42 2.21 -0.96; O 164: -0.11 -1.95 -2.08; Zn 63: 1.19 -0.67 -2.53; O 80: 2.71 0.75 -0.62; O 104: 0.59 2.81 0.68; Ga 19: -1.41 1.08 -2.37; O 108: 2.02 -2.22 -0.42; O 157: -2.49 1.69 -1.03; Ga 12: 0.77 2.10 2.38; Ga 16: -3.29 0.28 -0.03; O 121: -0.88 -3.01 1.36; O 155: 2.20 0.84 2.50; O 81: -0.83 1.56 3.08; Ga 21: 0.69 -3.38 -1.15; Ga 57: -2.19 -2.91 -0.17; O 152: 0.55 -1.61 3.24; O 88: -2.22 -0.69 2.96; O 154: -2.42 -0.31 -3.03", "nuclei": [{"nucleus": "²H of atom 174", "is": "a hydroxyl's H", "neighbours_(and_how_many_O_each_metal_has)": "nearest O at 0.983 and 1.88 Å; its O has Ga at 1.91 Å (4 O), Ga at 1.93 Å (5 O)", "C_Q_MHz": {"r²SCAN": 0.239, "LAK": 0.238, "HSE06": 0.24}, "η": {"r²SCAN": 0.09, "LAK": 0.09, "HSE06": 0.08}}, {"nucleus": "¹⁷O of atom 109", "is": "a hydroxyl's O", "neighbours_(and_how_many_O_each_metal_has)": "Ga at 1.91 Å (4 O), Ga at 1.93 Å (5 O); H at 0.983 Å", "from_the_defect_Å": 0.98, "in_the_perfect_film": "Ga at 1.86 Å (4 O), Ga at 1.88 Å (4 O), Ga at 1.89 Å (5 O)", "moved_from_there_Å": 0.12, "in_the_perfect_film_in_r²SCAN": {"C_Q_MHz": 5.76, "η": 0.44}, "C_Q_MHz": {"r²SCAN": 6.22, "LAK": 6.13, "HSE06": 6.35}, "η": {"r²SCAN": 0.57, "LAK": 0.67, "HSE06": 0.55}}, {"nucleus": "⁷¹Ga of atom 12", "is": "the most changed metal within 4 Å", "neighbours": "O at 1.82, 1.86, 1.91 and 1.94 Å; nearest metal Ga at 3.03 Å", "from_the_defect_Å": 3.27, "in_the_perfect_film": "O at 1.81, 1.84, 1.87 and 1.88 Å; nearest metal Ga at 2.99 Å", "moved_from_there_Å": 0.78, "in_the_perfect_film_in_r²SCAN": {"C_Q_MHz": 16.3, "η": 0.19}, "C_Q_MHz": {"r²SCAN": 18.8, "LAK": 19.0, "HSE06": 19.4}, "η": {"r²SCAN": 0.22, "LAK": 0.23, "HSE06": 0.22}}], "other_atoms_within_4_Å": {"columns": "the atom (and its neighbours), its distance from the defect in Å, C_Q in MHz in the perfect film in r²SCAN, the same here in r²SCAN, LAK and HSE06, and η here in r²SCAN", "rows": ["O 102 (Ga2Zn, was InGa2Zn) 1.88 4.24 4.09 3.89 -4.20 0.98", "O 110 (Ga3) 2.29 5.23 4.92 4.64 5.08 0.86", "Ga 34 (4 O) 2.38 -15.5 -19.2 -19.4 -20.0 0.70", "Ga 49 (5 O) 2.42 19.5 -17.3 -17.6 -18.0 0.77", "Ga 18 (5 O) 2.79 14.8 -17.3 -17.4 -17.9 0.88", "O 164 (Ga2Zn) 2.85 4.88 4.88 4.51 5.07 0.50", "Zn 63 (4 O) 2.87 28.8 25.3 25.6 25.9 0.87", "O 80 (Ga3) 2.88 5.87 5.80 5.56 5.97 0.39", "O 104 (Ga3) 2.95 6.41 6.75 6.33 6.98 0.20", "Ga 19 (4 O) 2.97 13.2 12.0 11.9 12.2 0.68", "O 108 (Ga3) 3.02 3.17 3.21 -2.99 3.42 0.99", "O 157 (Ga3) 3.18 5.34 5.34 4.96 5.56 0.55", "Ga 16 (4 O) 3.30 -19.2 -17.3 -17.4 -18.2 0.85", "O 121 (Ga3) 3.42 -4.15 -4.07 -3.86 -4.24 0.63", "O 155 (Ga3) 3.43 4.72 2.63 2.58 2.68 0.44", "O 81 (InGa2) 3.55 6.52 6.14 5.85 6.31 0.58", "Ga 21 (5 O) 3.64 -20.4 -18.2 -18.5 -19.1 0.78", "Ga 57 (5 O) 3.64 -8.2 -7.6 -7.6 -7.8 0.19", "O 152 (Ga3) 3.66 5.10 5.08 4.80 5.27 0.46", "O 88 (InGa2) 3.76 6.21 6.21 5.81 6.42 0.08", "O 154 (Ga3) 3.89 5.83 5.82 5.42 5.99 0.41"]}, "run_times": ["r²SCAN ground state, with core levels and field gradients, in VASP, 2 runs (174 to 175 atoms): 909 to 978 s each on 16 vCPUs (AMD EPYC, Intel Xeon).", "LAK ground state, with core levels and field gradients, in VASP (175 atoms): 913 s on 16 vCPUs (Intel Xeon).", "HSE06 ground state, with core levels and field gradients, in VASP (175 atoms): 2,863 s on 16 vCPUs (AMD EPYC)."]}